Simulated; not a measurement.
{"formula": "MoCu5", "space_group": "P4/mmm", "property": "optical response and colour of a metal", "method": {"name": "r²SCAN", "program": "dft", "known_error": "In our tests on 21 metals, its reflectance near 633 nm missed the measured one by 4 percentage points in the median, but by 19 to 28 in copper, TiN and AuAl₂, and in an earlier test by 38 in VN."}, "notes": ["The spectrum is that of independent particles, without local fields or spin–orbit coupling. The free electrons' damping isn't calculated, but taken as 0.1 eV. The transitions between bands are smeared by 0.1 eV, and their lifetimes, which would smooth peaks and dips, are left out.", "A reflectance is a flat surface's at normal incidence, and the colour is that of its mirror reflection in daylight. They and ε are means over polarisations. The film is free-standing and has that mean ε, and the sunlight is AM1.5G. The sphere is far smaller than the wavelength, and a value for a range is a mean over photon energy. The dip is the lowest clear local minimum from 390 to 750 nm, and its place is only rough.", "r²SCAN puts the filled d bands of Cu too high, so any transitions from them begin too low, in a true metal by some tenths of an eV.", "The lowest plasmon is taken as the first energy at which ε₁ rises through zero with an ε₂ under 2, or under 5 if that zero is sharp. The strongest peak of energy loss can lie far higher. Over 8 eV ε₁ often grazes zero, so the plasmon can be many eV wide, and another zero could have counted. Its energy hasn't been tested against measurement."], "values": {"unscreened_plasma_energy_of_free_electrons_eV": 6.6, "least_unscreened_plasma_energy_over_polarisations_eV": 5.19, "polarisation_of_plasmon_and_onset": "across c", "lowest_plasmon_eV": 12.34, "interband_onset_eV": null, "reflectance_percent": {"450 nm": 55, "550 nm": 61, "633 nm": 70, "650 nm": 71}, "permittivity_at_633_nm": {"ε1": -14, "ε2": 18}, "dip_in_reflectance": {"wavelength_nm": 460, "reflectance_percent": 54}, "interband_ε2": {"0.5 eV": 80, "0.75 eV": 77, "1 eV": 35, "1.25 eV": 25, "1.5 eV": 23, "2 eV": 16, "3 eV": 15, "5 eV": 7.0}, "plasmonic_quality_−ε1/ε2_at_633_nm": 0.78, "colour_CIELAB": {"L*": 83, "a*": 4, "b*": 6, "C*": 7}, "sunlight_absorbed_by_an_opaque_piece_percent": 29, "daylight_through_a_10_nm_film_percent": 26, "width_of_hyperbolic_range_eV": 0.0, "absorption_of_a_small_sphere_in_water_um2_per_um3": {"400 to 700 nm": 16, "700 to 1350 nm": 3.5}, "mean_interband_ε2_from_800_to_2500_nm": 47}, "structure": {"cell": {"a": 2.553, "c": 11.2}, "sites": [["Mo", "1a", 0, 0, 0], ["Cu", "1d", 0.5, 0.5, 0.5], ["Cu", "2g", 0, 0, 0.3425], ["Cu", "2h", 0.5, 0.5, 0.1832]], "relaxed_in": "r²SCAN", "starting_structure": "a calculated one from the Alexandria database"}, "ground_state": {"method": "r²SCAN", "program": "dft", "energy_above_hull_meV_per_atom": 92, "magnetic_order": "none"}, "notes_on_the_results": {"notes": ["The free electrons' plasma energy is 6.60 eV (7.2 across c and 5.2 along c). The plasmon is given for light polarised across c, where the crystal conducts best. With the transitions between bands, the lowest plasmon lies at 12.34 eV, where that polarisation's ε₁ rises through zero and ε₂, with the free electrons' part, is 1.7.", "For light polarised across c, the ε₂ of the transitions between bands is already over 1 at 0.3 eV, the lowest energy that is looked at, so no onset is given. A clear window, in which it stays under 1 just above the plasmon, is looked for only where the plasmon lies under 5 eV.", "The absorption of a small sphere of it in water has no strong, clear peak between 0.5 and 5 eV, but rises to 68 μm² per μm³ by 5 eV. The sphere's plasmon needs ε₁ near −3.5 and a small ε₂.", "From 5.04 eV to 5.09 eV, ε₁ is negative for one polarisation and positive for another. But to count as hyperbolic it has to be larger in size than ε₂ in both, and no such range is 0.05 eV wide. Within that stretch it comes nearest at 5.08 eV, where ε is −1.9 + 7.4i across c and 0.10 + 7.4i along c."]}, "run_times": {"this_property": ["r²SCAN single point with independent-particle optics (6 atoms, 864 k-points, 432-point k-mesh for the optics, 87 bands, k·p interpolation between the k-points): 86 s on 4 vCPUs (Intel Xeon)."]}}